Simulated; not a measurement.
{"material": "P6₃/mmc Tl(0001) on Pm-3n Mo₃Ga(111)", "family": "joints between two conductors", "design": {"substrate": "Mo3Ga", "film": "Tl", "fit": 1}, "method": "One abrupt interface between two stoichiometric slabs in vacuum, at 0 K, with the film strained to the substrate. Indices are on the axes of each space group's standard setting. Each crystal was relaxed beforehand in r²SCAN+rVV10 in VASP. The learned potential PET-MAD ranked its faces and endings, and with D3 chose the arrangement, and but for magnetic metals and some other magnets set the film's thinning and inner displacements and each slab's far face, which DFT holds as they are. r²SCAN+rVV10 in our DFT code (PAW, 480 eV, dipole correction) relaxed up to 6 Å on each side of the interface, and the same atoms of each slab alone, for up to three pairs of endings. The values are those of the pair with the highest work of separation less the cost of its two cuts, which is the potential's less what the bare slabs gain in DFT.", "check_against_measurements": {"summary": "The works were compared with published values for 30 pairs. The 6 pairs of solid elements, whose values rest on estimated surface energies, were 0.27 J/m² off (root mean square), but the 24 of a metal on a carbide, nitride or boride, mostly measured as liquid drops and then raised by 28% (the median by which the solid metals' calculated surface energies exceed their liquids' measured surface tensions), were 1.3 J/m² too high on average, and their differences hardly beat predicting none (1.15 against 1.26 J/m²). The work functions of 41 faces, nearly all of elements, were 0.31 eV off, and 0.11 eV too low on average. Works between other compounds, and the distance, are unchecked. About a fifth of the library was added after this comparison: most of its magnets, ordered alloys and semimetals, every crystal of over 24 atoms, and those with Pr, Nd or a noble gas.", "properties": {"work of separation": {"bar": "missed, with an error in a change of 1.18 J/m², against a bar of 0.45 and 1.44 for predicting no change", "least_change_taken_as_resolved": "1.45 J/m²"}, "contact potential": {"bar": "missed, with an error in a change of 0.41 eV, against a bar of 0.30 and 0.82 for predicting no change", "least_change_taken_as_resolved": "0.45 eV"}}}, "warnings": ["Nothing tests how far the two crystals would react in time, or whether this interface could be grown. Other faces, endings or oxygen contents can give very different values."], "substrate": {"formula": "Mo3Ga", "space_group": "Pm-3n", "lattice_lengths_A": [4.935, 4.935, 4.935], "face": "(111)", "cells_in_the_ending": 1, "outer_planes_before_relaxing": "Mo₃, Ga at 0.7 Å, Mo₃ at 1.4 Å, Ga at 2.1 Å", "on_the_relaxed_bare_face": "each element's outermost atom lies at a depth of 0.0 Å for Mo and 0.5 Å for Ga", "bare_work_function_eV": 4.05}, "film": {"formula": "Tl", "space_group": "P6_3/mmc", "lattice_lengths_A": [3.499, 3.499, 5.533], "face": "(0001)", "cells_in_the_ending": 1, "outer_planes_before_relaxing": "Tl, Tl at 2.8 Å", "note": "The lattice lengths are the unstrained crystal's, and the bare levels the strained film's.", "bare_work_function_eV": 3.67}, "fit": "4 cells of Tl(0001) on 1 of Mo₃Ga(111), with [2-1-10] along [10-1], in 42.2 Å² and 56 atoms; the film is strained by −0.3% and −0.3% in the plane and +0.5% along its normal", "values": {"work_of_separation_J_per_m2": 2.37, "shortest_distance_across_A": 2.87, "contact_potential_eV": -0.39}, "standard_errors": {}, "definitions": {"work_of_separation_J_per_m2": "The energy to part the interface into two relaxed slabs, with the film still strained.", "shortest_distance_across_A": "The shortest distance between an atom of the substrate and one of the film.", "contact_potential_eV": "The film's work function less the substrate's, on the bare faces that join."}, "search": ["the learned potential PET-MAD, with D3's dispersion, relaxed 32 placings of 2 pairs of endings, and has a work of separation of 2.36 J/m² for this one", "Mo₃Ga ends, before relaxing and in one cell of its face, in Mo₃, Ga at 0.7 Å, Mo₃ at 1.4 Å, Ga at 2.1 Å", "Tl ends, before relaxing and in one cell of its face, in Tl, Tl at 2.8 Å"], "other_endings": ["in the same DFT with Mo₃Ga ending in Ga, Mo₃ at 0.7 Å, Ga at 1.4 Å, Mo₃ at 2.1 Å, which ranks 0.40 J/m² behind: contact potential −0.69 eV and work of separation 1.97 J/m², with a bare work function of 4.35 eV for Mo₃Ga and Tl–Ga nearest across (its joined cell's furthest atom, of Tl, moved 0.59 Å)"], "bonding": "shortest distance across 2.87 Å (Tl–Mo, the film's atom first); contacts within 1.17 times their covalent radii and 0.7 Å of both atoms' shortest: Tl–Mo 35.6 per nm² at 2.87–3.21 Å", "structure": {"cell_A": [[6.979, 0.0, 0.0], [-3.49, 6.044, 0.0], [0.0, 0.0, 38.4]], "symbols": "Ga Mo Mo Mo Ga Mo Mo Mo Ga Mo Mo Mo Ga Mo Mo Mo Ga Mo Mo Mo Ga Mo Mo Mo Ga Mo Mo Mo Ga Mo Mo Mo Ga Mo Mo Mo Tl Tl Tl Tl Tl Tl Tl Tl Tl Tl Tl Tl Tl Tl Tl Tl Tl Tl Tl Tl", "substrate_atoms": 36, "positions_from_the_learned_potential_A": [[0.0, 0.0, 6.63], [4.41, 3.4, 7.42], [1.83, 2.12, 7.42], [4.23, 0.52, 7.42], [-0.0, 4.03, 7.99], [2.69, 4.47, 8.66], [1.77, 0.09, 8.66], [6.02, 1.49, 8.66], [3.49, 2.02, 9.53], [0.87, 5.53, 10.11], [-1.73, 4.03, 10.12], [0.86, 2.53, 10.11], [0.0, 0.0, 10.81], [2.61, 0.48, 11.55], [5.26, 2.02, 11.55], [2.6, 3.54, 11.55], [0.0, 4.03, 12.25], [0.87, 1.51, 12.96], [5.23, -0.0, 12.96], [4.36, 4.53, 12.96], [3.49, 2.01, 13.65], [-0.88, 2.5, 14.38], [1.77, 4.03, 14.38], [-0.88, 5.56, 14.38], [6.98, 0.0, 15.1], [4.35, 3.52, 15.79], [1.75, 2.01, 15.79], [4.36, 0.51, 15.79], [-0.0, 4.03, 16.42], [2.57, 4.57, 17.24], [-1.76, 5.99, 17.24], [-0.82, 1.53, 17.24], [3.49, 2.02, 17.93], [0.73, 5.53, 18.52], [-1.66, 3.92, 18.52], [0.93, 2.65, 18.53], [0.43, 4.64, 31.77], [2.17, 5.65, 28.95], [0.43, 4.64, 26.18], [2.13, 5.45, 23.24], [0.01, 4.07, 21.04], [3.92, 4.64, 31.77], [-1.32, 5.65, 28.95], [3.92, 4.64, 26.18], [-1.4, 5.47, 23.45], [3.08, 4.18, 20.28], [2.17, 1.62, 31.77], [3.92, 2.63, 28.95], [2.17, 1.62, 26.18], [3.87, 2.41, 22.99], [1.85, 0.64, 20.35], [5.66, 1.62, 31.77], [0.43, 2.63, 28.95], [5.66, 1.62, 26.18], [0.42, 2.27, 23.47], [5.52, 1.35, 20.3]], "relaxed_positions_A": [[0.0, 0.0, 6.63], [4.41, 3.4, 7.42], [1.83, 2.12, 7.42], [4.23, 0.52, 7.42], [-0.0, 4.03, 7.99], [2.69, 4.47, 8.66], [1.77, 0.09, 8.66], [6.02, 1.49, 8.66], [3.49, 2.02, 9.53], [0.87, 5.53, 10.11], [-1.73, 4.03, 10.12], [0.86, 2.53, 10.11], [0.0, 0.0, 10.81], [2.61, 0.48, 11.55], [5.26, 2.02, 11.55], [2.6, 3.54, 11.55], [0.0, 4.03, 12.25], [0.87, 1.51, 12.96], [5.23, 0.0, 12.96], [4.36, 4.53, 12.96], [3.49, 2.02, 13.65], [-0.88, 2.5, 14.39], [1.76, 4.03, 14.38], [-0.88, 5.56, 14.39], [6.98, -0.0, 15.12], [4.35, 3.52, 15.79], [1.76, 2.01, 15.79], [4.37, 0.52, 15.79], [-0.0, 4.03, 16.42], [2.58, 4.57, 17.29], [-1.77, 5.99, 17.29], [-0.82, 1.52, 17.28], [3.49, 2.01, 17.89], [0.74, 5.53, 18.55], [-1.7, 3.92, 18.53], [0.93, 2.63, 18.54], [0.46, 4.63, 31.71], [2.21, 5.63, 28.89], [0.46, 4.63, 26.12], [2.14, 5.5, 23.24], [-0.03, 4.04, 21.05], [3.95, 4.63, 31.71], [-1.28, 5.63, 28.89], [3.95, 4.63, 26.12], [-1.37, 5.52, 23.44], [3.01, 4.19, 20.29], [2.21, 1.6, 31.71], [3.95, 2.61, 28.89], [2.21, 1.61, 26.12], [3.93, 2.48, 23.04], [1.82, 0.55, 20.32], [5.7, 1.6, 31.71], [0.46, 2.61, 28.89], [5.7, 1.61, 26.12], [0.47, 2.29, 23.45], [5.54, 1.38, 20.29]], "largest_force_eV_per_A": 0.057}, "run_times": ["structure search with the learned potential PET-MAD and D3 (56 atoms): 132 s on 16 vCPUs (AMD EPYC).", "r²SCAN+rVV10 relaxation of a slab in our DFT code, 5 runs (20 to 56 atoms): 55 to 331 s each on 16 vCPUs (AMD EPYC, Intel Xeon).", "r²SCAN+rVV10 single point of a slab in our DFT code, 5 runs (20 to 56 atoms): 21 to 166 s each on 16 vCPUs (Intel Xeon)."]}